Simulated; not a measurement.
{"formula": "K2AgNbS4", "space_group": "Fddd", "property": "spin–orbit splittings at the band edges", "method": {"name": "r²SCAN with spin–orbit coupling", "program": "dft", "known_error": "In our tests on 11 semiconductors with no atom heavier than tellurium, r²SCAN's split-off energies were typically 5% under the measured ones (in Carrier and Wei, arXiv:cond-mat/0403409), while its gaps are usually too narrow, and its spin splittings have had only one test against measurement (Sakano et al., arXiv:1205.3005)."}, "notes": ["The bands, and so the gap, were made self-consistent with spin–orbit coupling, with no atom moved.", "The crystal has an inversion, which with time reversal keeps every level twofold, so no band's spins are split.", "Coordinates of k are in the reciprocal axes of the conventional cell.", "The remaining notes are on the crystal's structure and ground state.", "r²SCAN+rVV10 puts Cu's and Ag's filled d levels too high, so such a compound's gap is typically 0.6 to 1.1 eV too narrow, and can close."], "structure": {"origin_choice": 2, "cell": {"a": 5.889, "b": 13.079, "c": 22.374}, "sites": [["K", "16g", 0.125, 0.125, 0.4434], ["Ag", "8a", 0.125, 0.125, 0.125], ["Nb", "8b", 0.125, 0.125, 0.625], ["S", "32h", 0.0904, 0.2701, 0.9343]], "relaxed_in": "r²SCAN+rVV10", "starting_structure": "a measured one from the Crystallography Open Database"}, "values": {"r²SCAN_gap_without_the_coupling_eV": 2.41, "r²SCAN_gap_with_the_coupling_eV": 2.41, "valence_top_at": "near k = (0.48, 0.01, 0.01)", "conduction_bottom_at": "near k = (0.48, 0.01, 0.01)", "valence_spin_splitting_meV": 0, "valence_spin_splitting_coefficient_α_eV_Å": 0, "conduction_spin_splitting_meV": 0, "conduction_spin_splitting_coefficient_α_eV_Å": 0}, "ground_state": {"method": "r²SCAN+rVV10", "program": "dft", "energy_above_hull_meV_per_atom": 0, "magnetic_order": "none"}, "notes_on_the_results": {"notes": ["Without the coupling, neither edge is a threefold level that lies clear of the other bands, so no split-off energy is given."]}, "run_times": {"this_property": ["r²SCAN single point, 2 runs (16 atoms): 11 s (20 k-points) and 24 s (120 k-points) on 4 vCPUs (AMD EPYC).", "r²SCAN single point with band energies, 2 runs (16 atoms, 20 k-points): 9 s (bands at 40 k-points) and 11 s (bands at 42 k-points) on 16 vCPUs (AMD EPYC).", "r²SCAN single point with band energies (16 atoms, 20 k-points, bands at 28 k-points): 18 s on 4 vCPUs (AMD EPYC).", "r²SCAN+SOC single point with band energies (16 atoms, 20 k-points, with a search for the band edges over many further k-points): 18 s on 16 vCPUs (AMD EPYC).", "Together these used 14 vCPU-minutes."]}}